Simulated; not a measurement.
{"formula": "Na3Ba3Sb2As", "space_group": "P-62m", "property": "spin–orbit splittings at the band edges", "method": {"name": "r²SCAN with spin–orbit coupling", "program": "dft", "known_error": "In our tests on 11 semiconductors with no atom heavier than tellurium, r²SCAN's split-off energies were typically 5% under the measured ones (in Carrier and Wei, arXiv:cond-mat/0403409), while its gaps are usually too narrow, and its spin splittings have had only one test against measurement (Sakano et al., arXiv:1205.3005)."}, "notes": ["The bands, and so the gap, were made self-consistent with spin–orbit coupling, with no atom moved.", "The remaining notes are on the crystal's structure and ground state.", "Without spin–orbit coupling, a narrow gap in r²SCAN+rVV10 of a compound of Sb, Te, Hg or Tl can be too wide as well as too narrow."], "caution": "Some of these results are doubtful; see the notes after them.", "values": {"r²SCAN_gap_without_the_coupling_eV": 1.09, "r²SCAN_gap_with_the_coupling_eV": 1.03, "valence_top_at": "Γ", "conduction_bottom_at": "Γ", "valence_spin_splitting_meV": 0, "valence_spin_splitting_coefficient_α_eV_Å": "under 0.05", "conduction_spin_splitting_meV": 0, "conduction_spin_splitting_coefficient_α_eV_Å": "under 0.05"}, "structure": {"cell": {"a": 8.366, "c": 4.968}, "sites": [["Na", "3f", 0.2355, 0, 0], ["Ba", "3g", 0.5983, 0, 0.5], ["Sb", "2c", "1/3", "2/3", 0], ["As", "1b", 0, 0, 0.5]], "relaxed_in": "r²SCAN+rVV10", "starting_structure": "a calculated one from the Open Quantum Materials Database"}, "ground_state": {"method": "r²SCAN+rVV10", "program": "dft", "energy_above_hull_meV_per_atom": 15, "magnetic_order": "none"}, "notes_on_the_results": {"notes": ["Without the coupling, the valence edge at Γ has three levels within 440 meV. With it, the second pair of levels there lies 385 meV lower than the first, and the third 624 meV lower. The closest fit to one threefold level has a split-off energy of 310 meV. That doesn't count as a value, since levels so far apart may be unrelated, and fit by chance.", "Without the coupling, the conduction edge isn't a threefold level that lies clear of the other bands, so it gets no split-off energy.", "Spins at the valence edge: the band's two branches lie within 1 meV of each other. Near Γ they have no splitting that is linear in k, or one with a coefficient under 0.05 eV Å.", "Spins at the conduction edge: the band's two branches lie within 1 meV of each other. Near Γ they have no splitting that is linear in k, or one with a coefficient under 0.05 eV Å."]}, "run_times": {"this_property": ["r²SCAN single point, 2 runs (9 atoms): 11 s (45 k-points) and 20 s (200 k-points) on 4 vCPUs (Intel Xeon).", "r²SCAN single point with band energies, 2 runs (9 atoms, 45 k-points): 12 s (bands at 3 k-points) and 27 s (bands at 49 k-points) on 4 vCPUs (Intel Xeon).", "r²SCAN+SOC single point with band energies (9 atoms, 45 k-points, with a search for the band edges over many further k-points): 32 s on 16 vCPUs (Intel Xeon).", "Together these used 13 vCPU-minutes."]}}